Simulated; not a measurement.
{"formula": "NiFeV4O12", "space_group": "C2", "property": "dielectric response", "method": {"name": "r²SCAN+U (U = 2.4 eV on Ni, 2.5 eV on Fe and 1 eV on V) finite displacements for the vibrations and the Born charges, by forces and Berry phases, and HSE06 perturbation theory for the electronic permittivity, at 0 K, in its magnetic order", "program": "dft", "known_error": "In our tests of this method on magnetic insulators in which HSE06 gave a value, most of them with a U, the electronic permittivity was typically 5% from the measured one (12 crystals, whose mean errors reached 10%), and the static one typically 7% (15, many measured at room temperature, whose mean errors reached 21%)."}, "notes": ["Perturbation theory here doesn't take r²SCAN with spin, so the electronic permittivity is HSE06's, on the same structure.", "The indices and the reflectance, at normal incidence, hold well below the gap and above the vibrations, and the polarisability is by Clausius and Mossotti's relation. A single permittivity is a mean over directions, and the single index and the reflectance follow from the mean electronic permittivity. The principal indices are listed lowest first, and the birefringence is their spread.", "Tensors have x along a and y in the plane of a and b, and a Born tensor is that of the atom at its site's listed position, with a row for each direction of the field. An element's sites are numbered in the structure's order.", "The listed frequencies are harmonic, at Γ and transverse, with each degenerate set given once. Stability away from Γ wasn't calculated.", "The static permittivity is for a cell that keeps its shape, so it leaves out any part from a piezoelectric strain.", "The remaining notes are on the crystal's structure and ground state.", "In our tests on oxides, the gap in r²SCAN with a U missed measured ones by 0.5 eV on average, and was about as often too wide as too narrow.", "r²SCAN+U can choose the wrong magnetic order, or give one to a crystal that really has none."], "caution": "Some of these results are doubtful; see the notes after them.", "structure": {"cell": {"a": 9.927, "b": 8.966, "c": 5.78, "beta": 110.76}, "sites": [["Ni", "2a", 0, -0.0004, 0], ["Fe", "2b", 0, 0.1682, 0.5], ["V", "4c", 0.2022, 0.6761, 0.9904], ["V", "4c", 0.2038, 0.4942, 0.4945], ["O", "4c", 0.1143, 0.0039, 0.3844], ["O", "4c", 0.1168, 0.1648, 0.9008], ["O", "4c", 0.1368, 0.5935, 0.6939], ["O", "4c", 0.141, 0.5755, 0.1974], ["O", "4c", 0.1458, 0.8497, 0.9731], ["O", "4c", 0.1467, 0.3208, 0.4738]], "relaxed_in": "r²SCAN+U (U = 2.4 eV on Ni, 2.5 eV on Fe and 1 eV on V)", "starting_structure": "a calculated one from the Materials Project"}, "values": {"static_permittivity": 8.82, "electronic_permittivity": 4.2, "ionic_permittivity": 4.62, "refractive_index": 2.05, "principal_refractive_indices": [2.028, 2.035, 2.084], "birefringence": 0.056, "reflectance_below_the_gap": 0.118, "electronic_polarisability_Å3_per_formula_unit": 29.6, "static_permittivity_tensor": [[7.86, 0, -0.79], [0, 7.4, 0], [-0.79, 0, 11.2]], "electronic_permittivity_tensor": [[4.18, 0, -0.1], [0, 4.14, 0], [-0.1, 0, 4.28]], "born_charges_e": [{"site": "Ni", "mean": 2.6, "tensor": [[2.91, 0, 0.42], [0, 2.64, 0], [0.28, 0, 2.25]]}, {"site": "Fe", "mean": 2.64, "tensor": [[3.09, 0, 0.11], [0, 2.67, 0], [0.29, 0, 2.14]]}, {"site": "V1", "mean": 4.48, "tensor": [[3.89, -0.58, -0.72], [-0.09, 4.04, 0.13], [-0.66, -0.35, 5.5]]}, {"site": "V2", "mean": 4.43, "tensor": [[3.84, 0.73, -0.74], [0.11, 3.95, -0.19], [-0.63, 0.39, 5.5]]}, {"site": "O1", "mean": -1.79, "tensor": [[-2.84, 0.37, -0.82], [0.54, -1.04, -0.24], [-0.7, 0.04, -1.5]]}, {"site": "O2", "mean": -1.7, "tensor": [[-2.74, -0.47, -0.72], [-0.43, -0.99, 0.25], [-0.58, -0.04, -1.36]]}, {"site": "O3", "mean": -2.35, "tensor": [[-1.27, 0.77, 1.19], [0.61, -1.44, -1.5], [1.24, -2.23, -4.32]]}, {"site": "O4", "mean": -2.38, "tensor": [[-1.31, -0.87, 1.4], [-0.59, -1.46, 1.54], [1.21, 2.18, -4.37]]}, {"site": "O5", "mean": -1.67, "tensor": [[-1.24, 1.29, 0.04], [0.87, -2.95, -0.01], [-0.07, 0.41, -0.83]]}, {"site": "O6", "mean": -1.64, "tensor": [[-1.34, -1.32, 0.11], [-0.78, -2.77, 0.05], [-0.1, -0.41, -0.82]]}], "infrared_active_frequencies_cm-1": [75, 81, 91, 120, 124, 124, 138, 154, 157, 169, 178, 196, 196, 206, 215, 216, 231, 240, 266, 274, 275, 284, 285, 287, 295, 304, 323, 336, 340, 352, 356, 361, 378, 386, 411, 496, 542, 596, 597, 667, 675, 764, 790, 830, 873, 884, 905, 942, 944, 956, 963], "permittivity_that_each_adds": [0.03, 0.2, 0.01, 0.25, 0.01, 0.07, 0.0, 0.17, 0.0, 0.13, 0.0, 0.01, 0.0, 0.05, 0.05, 0.14, 0.01, 0.01, 0.0, 0.41, 0.0, 0.0, 0.17, 0.01, 0.02, 0.01, 0.36, 0.01, 0.0, 0.01, 0.01, 0.0, 0.0, 0.0, 0.16, 0.03, 0.0, 0.0, 0.0, 1.48, 0.0, 0.02, 0.07, 0.35, 0.0, 0.0, 0.25, 0.04, 0.0, 0.02, 0.03], "other_optical_frequencies_cm-1": [], "highest_polar_longitudinal_frequency_cm-1": 1027}, "ground_state": {"method": "r²SCAN+U", "program": "dft", "energy_above_hull_meV_per_atom": 16, "magnetic_order": "ferromagnetic", "kind_of_order_is_decided_in_this_method": false}, "notes_on_the_results": {"notes": ["Of the 4.62 that the ions add to the mean permittivity, 1.48 comes from the vibration at 667 cm⁻¹ (kinetic energy 80% O and 20% V) and 0.41 from that at 274 cm⁻¹ (41% O, 22% V, 20% Fe and 17% Ni). The lowest vibration that adds 0.1 or more is at 81 cm⁻¹ (80% O and 11% V), and adds 0.20. The polar vibrations' mean frequency, weighted by what each adds and taken over inverse squares, is 227 cm⁻¹. That leaves out those under 81 cm⁻¹, which together add only 0.03.", "The lowest optical vibration's kinetic energy is 58% O and 39% V, and the highest one's 77% O and 23% V.", "Where the gap without exact exchange is narrow or closed, as it is here, HSE06's electronic permittivity can be far off.", "For comparison, the crystal was relaxed again and calculated wholly in PBEsol, with a U of 3.5 eV on Fe, 6.2 eV on Ni and 2.4 eV on V. Its volume there is 0.3% larger. Its gap on the k-mesh is then 1.39 eV. That gives a mean electronic permittivity of 4.76 and a static one of 9.66, with the lowest vibration at 68 cm⁻¹. That relaxation, and any run in PBEsol with phonons or Berry phases, count in this record's times, but not in its values.", "The remaining notes are on the crystal's structure and ground state.", "The magnetic order is undecided, since the lowest states are too close to rank with confidence.", "The gap depends on the order: in r²SCAN+U and on the same k-points, another state, with opposed spins and no net moment, has a gap that is 0.06 eV wider."]}, "run_times": {"this_property": ["r²SCAN+U finite-difference Γ-point phonons with their ground state (18 atoms, 96 k-points, spin-polarised): 14 min on 16 vCPUs (AMD EPYC).", "r²SCAN+U single point with Berry-phase polarisation, 55 runs (18 atoms, 252 k-points, spin-polarised): 40 s to 3.8 min each on 16 vCPUs, summing to 1.7 h.", "HSE06 single point (18 atoms, 36 k-points, spin-polarised): 8.6 min on 16 vCPUs (Intel Xeon).", "HSE06 DFPT permittivity and Born charges with their ground state (18 atoms, 36 k-points, further k-points of its own for the field's response, spin-polarised): 5.2 min on 32 vCPUs (AMD EPYC).", "PBEsol+U single point, 4 runs (18 atoms, spin-polarised): from 13 s (30 k-points, light settings) to 21 s (36 k-points) on 4 vCPUs (AMD EPYC), summing to 64 s.", "PBEsol+U single point (18 atoms, 168 k-points, spin-polarised): 18 s on 16 vCPUs (AMD EPYC).", "PBEsol+U search for the lowest filling of the orbitals, 2 runs (18 atoms, 12 k-points, spin-polarised, light settings): 11 to 56 s each on 4 vCPUs (AMD EPYC).", "PBEsol+U relaxation (18 atoms, 36 k-points, spin-polarised, 5 steps): 16 s on 16 vCPUs (AMD EPYC).", "PBEsol+U single point with band energies, 3 runs (18 atoms, 168 k-points, spin-polarised): from 20 s (bands at 26 k-points) to 33 s (bands at 30 k-points) on 16 vCPUs (AMD EPYC), summing to 85 s.", "PBEsol+U DFPT Γ-point phonons, permittivity and Born charges with their ground state (18 atoms, 96 k-points, 96-point k-mesh for the field's response in a reduced basis, spin-polarised): 2.0 h on 16 vCPUs (AMD EPYC).", "Together these used 69 vCPU-hours."]}}